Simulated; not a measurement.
{"formula": "Pd2Se3", "space_group": "Cmcm", "property": "refractive index and optical absorption", "method": {"name": "r²SCAN+rVV10 by independent particles, moved to HSE06's gap, without excitons, local fields, phonons or spin–orbit coupling", "program": "dft", "known_error": "In our tests on 54 crystals with direct gaps over 1.2 eV, it missed the refractive index measured below the gap by 3% on average, while Abbe numbers were about a quarter too high, and absorption near the edge was often only half the measured."}, "notes": ["The onsets share the error of HSE06's gap. In our tests on nine compounds of Pd, Pt or Ir without moments, none an oxide, fluoride or chloride, HSE06 missed the measured gap by 0.3 eV on average, either way.", "Coordinates of k are in the reciprocal axes of the conventional cell."], "caution": "Some of these results are doubtful; see the notes after them.", "structure": {"cell": {"a": 6.091, "b": 12.762, "c": 5.851}, "sites": [["Pd", "8d", 0.25, 0.25, 0], ["Se", "4c", 0, 0.1435, 0.25], ["Se", "8g", 0.1949, 0.4011, 0.25]], "relaxed_in": "r²SCAN+rVV10", "starting_structure": "a calculated one from the Open Quantum Materials Database"}, "values": {"refractive_index_at_long_wavelengths": 3.5, "electronic_permittivity": 12.3, "refractive_index_at_589_nm": 4.19, "refractive_index_at_589_nm_by_polarisation": {"along a": 3.8, "along b": 3.38, "along c": 5.21}, "birefringence_at_long_wavelengths": 0.317, "birefringence_at_589_nm": 1.823, "abbe_number": null, "onset_of_direct_absorption_at_1_per_μm_eV": 1.42, "onset_above_band_gap_eV": 0.46, "onset_of_direct_absorption_at_10_per_μm_eV": 1.72, "direct_absorption_at_589_nm_per_μm": 24, "efficiency_of_an_ideal_solar_cell_0.5_μm_thick_by_direct_absorption_percent": 19.9}, "ground_state": {"method": "r²SCAN+rVV10", "program": "dft", "energy_above_hull_meV_per_atom": 27, "magnetic_order": "none"}, "notes_on_the_results": {"notes": ["Every transition is moved up by 0.54 eV, which makes the least direct gap 0.96 eV, as in HSE06. That is also its band gap.", "The transition across r²SCAN+rVV10's least direct gap, at the zone-boundary point k = (0, 1, 0), is forbidden or nearly so: its Kane energy 2|p|²/m is under 0.01 eV. The first transition at that point whose mean Kane energy is 1 eV or more lies 1.30 eV higher.", "Direct absorption that is under 1 per μm, but can still matter in a thick piece, begins at the least direct gap of 0.96 eV.", "The polarisations' onsets lie close together: their spread, from where one reaches 1 per μm to where all do, is 0.02 eV.", "Up to 8 eV, the mean ε₂, smoothed, has a peak of 17 at 2.6 eV.", "Light of 589 nm lies above the direct gap, so the index there is the real part of a complex one, which we haven't tested and which can change fast with the wavelength. The mean index doesn't rise from 656 nm to 486, where it is 4.64 and 4.11, so it has no Abbe number.", "Sunlight (AM1.5G) offers 50.7 mA/cm² above the band gap of 0.96 eV, of which a film 500 nm thick on a mirror, with no reflection at its front, absorbs 32.9. With only the radiative loss of a perfect absorber with that gap, a film's efficiency would be 19.9%. That is as uncertain as the absorption near the edge.", "The shift exceeds the gap that it corrects, so the strength of the absorption near the edge is uncertain. Local fields would lower the index and the absorption most for light polarised perpendicular to its layers. In our tests on four layered semiconductors, that index less the one within the layers was 0.2 to 0.6 too high, so a large birefringence may be half the real one, and a small one many times too small or of the wrong sign.", "The remaining notes are on the crystal's structure and ground state.", "In r²SCAN+rVV10, a gap as narrow as this crystal's is often half the real one, or less."]}, "run_times": {"this_property": ["HSE06 single point with band energies (10 atoms, 90 k-points, bands at 6 k-points): 43 s on 16 vCPUs (AMD EPYC).", "HSE06 single point (10 atoms, 90 k-points): 86 s on 16 vCPUs (AMD EPYC).", "r²SCAN+rVV10 single point with independent-particle optics, 2 runs (10 atoms, 144 k-points): 31 s (1 k-point for the optics, 33 empty bands) and 11 min (63 empty bands) on 4 vCPUs (AMD EPYC).", "Together these used 79 vCPU-minutes."]}}